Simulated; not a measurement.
{"formula": "ThPSe", "space_group": "P4/nmm", "property": "Seebeck coefficient against doping and temperature", "of": {"carriers": "electrons"}, "method": {"name": "Boltzmann equation at a constant relaxation time, on r²SCAN's bands with spin–orbit coupling", "program": "The DFT code and BoltzTraP2 26.3.1", "known_error": "In our tests on six undoped semimetals at 300 K, it had the wrong sign in four, and missed the measured coefficients by 9 to 177 μV/K. In later tests with the DFT code on ScAs and WSi₂, whose bands overlap by over 1 eV, it had the right signs, and missed their small coefficients by up to 7 μV/K. Our only test on a doped crystal whose bands overlap by over 0.1 eV in r²SCAN was Cu₃SbSe₄, which is really a semiconductor, and there it missed measured coefficients by up to 340 μV/K. Our checks add no k-points between the lines that a note describes, so a value can occasionally be off by several times what they show, above all where many bands cross near an edge, as in a supercell."}, "notes": ["Each mass is that of one parabolic band with as many electrons and the same conductivity or Seebeck coefficient. Those are of the electrons alone, and count the undoped crystal's own among them.", "While one sign of carrier conducts, the coefficient depends on how the relaxation time changes with energy, and not on its length. The second set of values has scattering in proportion to the density of states, which in doped crystals missed measurements by more, nearly always falling short, and sometimes had the wrong sign. Among undoped semimetals it had the measured sign in CoSi, NbP, NbAs, TaAs and ScAs, but on r²SCAN's bands not in Fe₂VAl.", "Doping only moves the Fermi level in the static crystal's bands, which is crude at 10²¹ per cm³. Phonon drag and polarons are left out, and whether the crystal can be so doped or so heated isn't calculated.", "The remaining notes are on the crystal's structure and ground state.", "A real form can lie above another if it is made at high pressure or temperature. DFT can also misrank two forms, as r²SCAN puts rutile above anatase, and hcp Co above bcc."], "caution": "Some of these results are doubtful; see the notes after them.", "values": {"net_doping_per_cm3": [1e+18, 1e+19, 1e+20, 1e+21], "seebeck_coefficient_microvolt_per_K": {"300 K": [0, 0, 0, 0], "600 K": [1, 1, 1, 1], "900 K": [3, 3, 3, 3]}, "seebeck_coefficient_with_scattering_by_density_of_states_microvolt_per_K": {"300 K": [2, 2, 3, 5], "600 K": [7, 7, 8, 11], "900 K": [13, 13, 13, 17]}, "seebeck_coefficient_by_axis_microvolt_per_K": {"a": {"300 K": [0, 0, 0, 0], "600 K": [1, 1, 1, 1], "900 K": [3, 3, 3, 3]}, "c": {"300 K": [null, null, null, null], "600 K": [null, null, null, null], "900 K": [null, null, null, null]}}, "conductivity_over_relaxation_time_1e18_per_ohm_m_s": {"300 K": [440, 440, 440, 440], "600 K": [440, 440, 440, 430], "900 K": [440, 440, 440, 430]}, "conductivity_over_relaxation_time_by_axis_1e18_per_ohm_m_s": {"a": {"300 K": [650, 650, 650, 650], "600 K": [650, 650, 650, 640], "900 K": [650, 650, 650, 640]}, "c": {"300 K": [null, null, null, null], "600 K": [null, null, null, null], "900 K": [null, null, null, null]}}, "undoped_seebeck_coefficient_microvolt_per_K": {"300 K": 0, "600 K": 1, "900 K": 3}, "undoped_seebeck_coefficient_with_scattering_by_density_of_states_microvolt_per_K": {"300 K": 2, "600 K": 7, "900 K": 13}, "undoped_seebeck_coefficient_by_axis_microvolt_per_K": {"a": {"300 K": 0, "600 K": 1, "900 K": 3}, "c": {"300 K": null, "600 K": null, "900 K": null}}, "undoped_conductivity_over_relaxation_time_1e18_per_ohm_m_s": {"300 K": 440, "600 K": 440, "900 K": 440}, "undoped_conductivity_over_relaxation_time_by_axis_1e18_per_ohm_m_s": {"a": {"300 K": 650, "600 K": 650, "900 K": 650}, "c": {"300 K": null, "600 K": null, "900 K": null}}, "undoped_carriers_of_each_sign_per_cm3": {"300 K": 3.2e+21, "600 K": 3.3e+21, "900 K": 3.3e+21}, "fermi_level_above_the_conduction_band_bottom_eV": {"300 K": [1.57, 1.58, 1.58, 1.68], "600 K": [1.57, 1.57, 1.58, 1.67], "900 K": [1.57, 1.57, 1.58, 1.67]}, "conductivity_mass_in_electron_masses": {"300 K": [0.39, 0.39, 0.38, 0.38], "600 K": [0.39, 0.39, 0.39, 0.39], "900 K": [0.4, 0.4, 0.4, 0.41]}, "seebeck_mass_in_electron_masses": {"300 K": [1.1, 1.1, 1.1, 0.87], "600 K": [0.93, 0.93, 0.93, 0.73], "900 K": [0.75, 0.75, 0.75, 0.62]}, "highest_power_factor_over_relaxation_time_1e10_W_per_m_K2_s": {"300 K": null}, "doping_at_that_power_factor_per_cm3": {"300 K": null}, "seebeck_coefficient_at_that_power_factor_microvolt_per_K": {"300 K": null}, "overlap_of_these_bands_eV": 2.98}, "structure": {"origin_choice": 2, "cell": {"a": 4.094, "c": 8.398}, "sites": [["Th", "2c", 0.25, 0.25, 0.2504], ["P", "2a", 0.75, 0.25, 0], ["Se", "2c", 0.25, 0.25, 0.6311]], "relaxed_in": "r²SCAN", "starting_structure": "a calculated one from the Materials Project"}, "ground_state": {"method": "r²SCAN", "program": "dft", "energy_above_hull_meV_per_atom": 53, "magnetic_order": "none"}, "notes_on_the_results": {"notes": ["The undoped crystal's own electrons and holes change the coefficient by 10 μV/K or more up to 10²¹ per cm³ at 300 K, up to 10²¹ at 600 K and up to 10²¹ at 900 K, and the second set's often at heavier doping and lower temperature too. Those values, of which some even have their sign reversed, hang on the overlap, and on giving electrons and holes the same relaxation time. r²SCAN can close a real gap.", "The bands have an overlap of 2.98 eV, against an overlap of 3.05 eV without spin–orbit coupling. A narrow gap or an overlap can change much with the method, and these results with it. r²SCAN puts empty f bands too low and filled ones too high, so these results would be unreliable if the narrow f bands of Th lay near a band edge, which this calculation doesn't tell.", "Within 0.3 eV of their bottom, the conduction bands have minima at X (2 valleys). Valleys with a barrier of under 15 meV between them count as one. Where two bands cross, the interpolation can make the crossing look like a valley.", "The sums count the calculated bands' states within 1.2 eV of the band edges, with BoltzTraP2's limit on the Fermi function's argument (fd._FD_XMAX) set to 60. For the second set, our script finds the mean squared velocity at each energy in bins of 0.005 meV, on up to eight randomly shifted k-meshes. Some of the higher conduction bands in that range were left out, which can make the values at 900 K slightly off.", "BoltzTraP2 interpolated the bands from 1,398 k-points that symmetry leaves distinct, and misses further points in and around the overlap by about 4 meV. The crystal's lattice planes lie up to 8.4 Å apart, so each k-point near a band edge was put on a line of 12 across the zone, at right angles to those planes. As a check, the sums were repeated with lines of half as many, and with a Fourier series that is smoother from one line to the next, and on a coarser mesh of the interpolated bands, each time with other random shifts. That changes the given tables of Seebeck coefficients and conductivities by 5% or less, with a coefficient's size taken as at least 86 μV/K and at most 500. Any that it changes by over 5%, or doesn't give, is null, as is an axis's coefficient wherever its conductivity is. So is any mass or power factor that rests on one, or itself changes by over 10%, or whose best doping isn't settled.", "If the real crystal has a gap, even HSE06 may leave it too narrow or closed, since the structure was relaxed without one, which can move the bonds that set it.", "The undoped values hang on the overlap, and the coefficient above all on the assumption that electrons and holes have the same relaxation time.", "The values without an axis are for grains of all orientations side by side. It can conduct under 5% as well along c as it does at best, so the coefficient there is of little use, and a few carriers of the other sign can set it.", "The highest power factor is sought among the dopings of 10¹⁷ to 10²¹ per cm³ that give the coefficient the carriers' own sign, and leave the Fermi level within 0.5 eV of the overlap. At 600 and 900 K there is no such doping.", "The remaining notes are on the crystal's structure and ground state.", "The crystal lies 53 meV per atom above another structure of this formula, one from our own calculations in space group P2_1/c."]}, "run_times": {"this_property": ["r²SCAN+SOC single point with band energies, 4 runs (6 atoms, 384 k-points): from 9 s (bands at 40 k-points) to 30 s (bands at 260 k-points) on 16 vCPUs, summing to 75 s.", "r²SCAN+SOC single point with band energies, 3 runs (6 atoms, 384 k-points, bands at 220 k-points): 2.6 to 4.2 min each on 4 vCPUs (Intel Xeon), summing to 10 min.", "BoltzTraP2, band interpolation and Boltzmann transport, 4 runs (6 atoms, 14 bands): from 49 s to 2.0 min (both of those: 1,398 irreducible k-points) on 4 vCPUs (Intel Xeon), summing to 5.8 min.", "BoltzTraP2, band interpolation and search for valleys (6 atoms, 14 bands, 744 irreducible k-points): 21 s on 4 vCPUs (AMD EPYC).", "Together these used 85 vCPU-minutes."]}}